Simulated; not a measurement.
{"formula": "Ca3Ga2", "space_group": "P4/mbm", "property": "Bader charges", "method": {"name": "r²SCAN, with Bader's analysis of the density", "program": "our DFT code", "known_error": "In our tests on over 100 crystals, our DFT code's and VASP's mean charges of an element differed by 0.01 e in the median, and by about 0.3 e at most, in perchlorates, where our DFT code's match a calculation with all the electrons."}, "notes": ["Sites are numbered by element in the order of the structure's list, and are given only where an element's atoms differ by 0.05 e or more.", "A Bader charge is not an oxidation state: in a salt it's usually smaller, and in an alloy it also counts how the atoms share the space.", "Our own script averages the atoms' charges, and gives any maximum of the density on a bond between two like atoms of a non-metal or metalloid to those atoms.", "Electrons between the atoms, as in an electride, count as an atom's unless the density has a maximum there."], "caution": "The crystal's structure or ground state is in some doubt; see the notes after the results.", "structure": {"cell": {"a": 8.27, "c": 4.103}, "sites": [["Ca", "2a", 0, 0, 0], ["Ca", "4h", 0.1742, 0.6742, 0.5], ["Ga", "4g", 0.3846, 0.8846, 0]], "relaxed_in": "r²SCAN", "starting_structure": "a calculated one from the Open Quantum Materials Database"}, "values": {"mean_charges_e": {"Ca": 1.21, "Ga": -1.81}, "charges_of_unlike_sites_e": {"Ca1": 1.01, "Ca2": 1.3}, "mean_basin_volumes_Å3": {"Ca": 18.3, "Ga": 42.7}}, "ground_state": {"method": "r²SCAN", "program": "our DFT code", "energy_above_hull_meV_per_atom": 49, "magnetic_order": "none"}, "notes_on_the_results": {"notes": ["The remaining notes are on the crystal's structure and ground state.", "Another structure of this formula, one built by analogy with a form of Eu₃Ga₂, in space group C2/c, lies 40 meV per atom below the crystal."]}, "run_times": {"this_property": ["Our DFT code, r²SCAN single point with Bader charges (10 atoms, 300 k-points): 29 s on 4 vCPUs (Intel Xeon)."]}}